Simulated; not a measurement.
{"formula": "InGa2As3", "space_group": "Cc", "property": "point defect", "of": {"defect": "Mg on In's site"}, "method": {"name": "r²SCAN+rVV10 supercell at one k-point, searched from several starting structures in PBEsol, corrected for its size, and set against HSE06's band edges", "program": "VASP 6.6.1, with our DFT code for the band edges and the permittivity, and pydefect 0.10.1 for the correction", "known_error": "Twenty-four acceptors' levels were 0.26 eV from measured ones on average, and mostly too deep; formation energies were 0.5 eV off for Schottky and Frenkel pairs, nearly all in halides, and a like calculation of neutral oxygen vacancies was 0.8 eV off."}, "notes": ["Charges from +1 to −1 were calculated, in a supercell of 48 atoms whose images lie 10.8 Å apart. There, at one mean-value k-point, away from Γ, VASP relaxed seven defect structures with PBEsol, and then, with r²SCAN+rVV10, the best at each charge that the defect held. A relaxation stops, often at its first step in the second functional, once it is predicted to gain under 4 meV more in the first or 8 meV in the second, and that gain is counted. One that runs out of steps may have up to 50 meV left. The size correction (after Kumagai and Oba) uses a static permittivity of 14.3 to 14.4 by axis.", "Only the nearest neighbours are listed, so longer bonds may be left out."], "caution": "The crystal's structure or ground state is in some doubt; see the notes after the results.", "structure": {"cell": {"a": 7.085, "b": 12.295, "c": 7.073, "beta": 109.27}, "sites": [["In", "4a", 0, 0.086, 0], ["Ga", "4a", 0.0003, 0.417, -0.0001], ["Ga", "4a", 0.4992, 0.246, -0.0006], ["As", "4a", 0.364, 0.4071, 0.1102], ["As", "4a", 0.3675, 0.2399, 0.6302], ["As", "4a", 0.3918, 0.0817, 0.1321]], "relaxed_in": "r²SCAN+rVV10", "starting_structure": "a calculated one from the Alexandria database"}, "values": {"host_band_gap_eV": 1.01, "stable_charges": [0, -1], "transition_levels": [{"charges": "0/-1", "above_valence_band_eV": 0.02, "below_conduction_band_eV": 0.99, "kind": "shallow acceptor"}], "formation_energy_with_fermi_level_at_valence_band_top_eV": {"0": 0.85, "-1": 0.87}, "formation_energy_with_fermi_level_in_mid_gap_eV": 0.37, "growth_for_these_energies": {"favours_the_defect": "most", "chemical_potentials_from_elements_at_0_K_eV": {"Mg": -1.26, "In": -0.66}, "in_equilibrium_with": ["the phases into which the crystal would decompose, in its place", "solid InAs from the Materials Project", "solid Mg₃As₂ from the Materials Project", "solid MgAs₄ from the Materials Project"]}}, "ground_state": {"method": "r²SCAN+rVV10", "program": "our DFT code", "energy_above_hull_meV_per_atom": 11, "magnetic_order": "none"}, "notes_on_the_results": {"notes": ["Aligned by the mean electrostatic potential, HSE06's valence-band top lies 0.15 eV below r²SCAN+rVV10's, and its conduction-band bottom 0.23 eV above r²SCAN+rVV10's, whose gap is 0.63 eV with the supercell's settings. Unless it is said below, a deep level stays put while those edges move, so its depth changes by that edge's shift.", "The level (0/−1) is shallow: no deeper state of its hole was found by a search that began in PBEsol, and a hydrogen-like model with a calculated band mass of 0.29 free-electron masses binds it by roughly 0.019 eV.", "At a charge of −1, it has 4 As at 2.55 Å, where In had 4 As at 2.62 Å.", "These energies put the crystal 11 meV per atom above its competing phases of other formulas, which is within the functional's error, so it is taken as level with them, which narrows the chemical potentials' range or fixes them.", "With the Fermi level less than 0.14 eV below the conduction-band bottom its energy is below zero, so it would form until it had pushed the Fermi level back.", "The remaining notes are on the crystal's structure and ground state.", "At its size, the gap in r²SCAN+rVV10 is typically 20 to 40% too narrow, by our tests, and can be under half the real one."]}, "run_times": {"this_property": ["Our DFT code, r²SCAN single point, 2 runs (12 atoms): 11 s (36 k-points) and 29 s (135 k-points) on 4 vCPUs (AMD EPYC).", "Our DFT code, r²SCAN single point with band energies (12 atoms, 100 k-points, bands at 150 k-points): 32 s on 16 vCPUs (AMD EPYC).", "Our DFT code, r²SCAN single point with band energies, 2 runs (12 atoms): 19 s (4×4×4 k-mesh, bands at 4 k-points) and 25 s (100 k-points, bands at 5 k-points) on 4 vCPUs (AMD EPYC).", "Our DFT code, HSE06 single point with band energies (12 atoms, 4×4×4 k-mesh, bands at 2 k-points): 3.1 min on 16 vCPUs (AMD EPYC).", "Our DFT code, r²SCAN DFPT Γ-point phonons, permittivity and Born charges with their ground state (12 atoms, 135 k-points, further k-points of its own for the field's response): 3.8 min on 16 vCPUs (AMD EPYC).", "pydefect, finite-size charge corrections, 6 runs: 2 to 3 s each on 4 vCPUs (AMD EPYC), summing to 14 s.", "Its runs, timed or not, include those on the perfect crystal, and any on an element, but not those behind its hull of competing phases."]}}